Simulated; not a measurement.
{"material": "amorphous Ge₃₅Sb₁₄Se₂₉Te₂₂", "nominal_atomic_percent": {"Ge": 35.0, "Sb": 14.0, "Se": 29.0, "Te": 22.0}, "how_its_cells_were_made": "A learned potential (a NEP) cooled 6 melts of about 100 atoms (starting temperature 1200 K) at 0.7 K/ps, under 0.3 GPa, and another, PET-MAD, annealed them. VASP, in r²SCAN+rVV10 without spin, then relaxed each glass's atoms and volume at 0 K. The melts were cooled under a load, which was chosen to bring six trial glasses near their measured densities. So fast a quench leaves more disorder than a real glass has, and the composition may really crystallise or unmix.", "cell": "Number 4 of 6. One cell's values scatter about the glass's.", "atoms_in_the_cell": {"Ge": 35, "Sb": 14, "Se": 29, "Te": 22}, "structure": {"method": "A learned potential's quench, last relaxed in r²SCAN+rVV10 by our DFT code.", "cubic_cell_side_angstrom": 14.35, "positions_angstrom": {"Ge": [[8.2, 4.55, 13.7], [9.52, 11.89, 9.63], [12.94, 11.12, 2.75], [9.9, 13.41, 3.81], [1.53, 2.2, 5.98], [0.36, 9.24, 2.49], [4.06, 3.36, 3.11], [7.64, 13.96, 2.63], [6.68, 9.91, 8.13], [0.85, 5.8, 4.96], [0.44, 6.79, 0.09], [8.27, 3.05, 8.91], [14.1, 10.66, 9.83], [11.66, 11.0, 12.82], [5.96, 8.86, 11.35], [5.55, 4.38, 11.13], [7.75, 5.62, 3.62], [7.91, 3.26, 6.01], [5.2, 1.85, 11.34], [1.24, 13.89, 9.16], [11.8, 8.54, 6.54], [2.03, 4.88, 2.94], [6.81, 6.51, 14.26], [0.89, 7.25, 9.04], [2.9, 9.99, 8.53], [7.12, 12.75, 6.57], [4.95, 6.99, 8.14], [12.46, 14.08, 0.98], [0.43, 10.64, 0.05], [6.45, 2.16, 2.36], [5.14, 0.04, 8.37], [13.82, 4.71, 6.69], [14.13, 8.07, 11.23], [9.69, 7.13, 3.84], [6.45, 10.38, 0.76]], "Sb": [[13.95, 12.56, 5.9], [11.88, 3.06, 13.53], [3.62, 8.29, 4.17], [11.51, 8.41, 11.99], [13.68, 1.79, 4.2], [3.87, 3.59, 5.84], [11.9, 6.01, 2.78], [13.5, 7.71, 4.4], [1.19, 1.49, 0.58], [4.66, 0.86, 13.8], [11.49, 0.27, 10.9], [6.77, 9.66, 3.39], [12.35, 4.13, 10.9], [2.85, 11.88, 0.77]], "Se": [[11.05, 0.88, 2.7], [6.61, 5.45, 5.68], [5.99, 6.33, 2.15], [8.3, 10.53, 6.56], [2.59, 7.05, 2.02], [11.5, 11.57, 4.69], [4.35, 9.98, 14.06], [8.47, 3.33, 3.33], [4.6, 10.2, 6.86], [0.64, 3.2, 8.06], [4.66, 4.7, 8.98], [2.68, 6.79, 6.13], [9.82, 7.11, 6.19], [10.32, 5.1, 0.07], [9.69, 12.07, 12.08], [0.76, 9.41, 7.63], [9.29, 9.25, 2.81], [2.68, 13.6, 13.13], [3.53, 1.47, 9.71], [7.19, 2.49, 14.33], [14.29, 13.15, 2.6], [2.41, 11.77, 10.01], [10.18, 1.18, 12.95], [13.32, 12.64, 8.52], [7.17, 7.81, 9.21], [3.56, 8.22, 9.96], [12.79, 0.45, 6.23], [1.35, 8.79, 12.97], [2.09, 10.33, 4.03]], "Te": [[13.91, 1.76, 11.32], [7.34, 0.8, 10.05], [11.01, 11.67, 0.98], [3.04, 3.18, 13.72], [10.82, 2.3, 8.91], [14.34, 3.97, 1.53], [5.77, 1.51, 5.99], [8.02, 8.79, 13.61], [13.8, 12.43, 12.34], [12.35, 7.99, 0.64], [8.18, 4.86, 11.08], [6.0, 12.39, 4.04], [2.84, 1.0, 2.83], [9.22, 14.33, 6.17], [2.29, 14.04, 6.62], [6.68, 11.43, 10.21], [4.67, 6.29, 12.78], [11.15, 9.71, 9.41], [7.33, 12.8, 0.26], [11.86, 3.74, 5.27], [12.67, 6.51, 8.23], [0.37, 5.48, 12.01]]}}, "density": {"method": "The volume that VASP's r²SCAN+rVV10 gave after the learned potential's quench.", "known_error": "It was about 4% under the measured density in 32 chalcogenide glasses and films.", "g_per_cm3": 5.25}, "thermal_conductivity": {"method": "Calculated by the harmonic theory of Allen and Feldman, in r²SCAN+rVV10 without spin, by our plane-wave PAW DFT code. That relaxed the cell's atoms again at its volume, to 0.003 eV/Å, and found its force constants by perturbation theory, at 300 eV and Γ. They were interpolated to 4×4×4 wavevectors, with the long-ranged forces of the Born charges. A mode's diffusivity sums its couplings to the others by the heat flux, and we gave that sum's delta function a Gaussian's standard deviation of 0.35 meV, which is four spacings of the lower half of the modes. The modes have Bose–Einstein statistics, and the structure is frozen at every temperature. Anharmonicity, the long free paths of sound waves, any electrons' heat and a film's interfaces are left out.", "known_error": "It usually reads low, and it failed its check on changes. For about 35 chalcogenide glasses and films at room temperature, it gave a median of about 0.75 of the measured value, and 0.6 to 1.15 for eight in ten. Most bulk selenides read about 0.7, as did Ge₂Sb₂Te₅, the best-measured film, while one laboratory's films and two Te-rich glasses mostly read high. It followed the changes among bulk Ge–Ga–Se glasses, but among like tellurides it did worse than assuming none. Other temperatures are unchecked, and many such glasses soften or crystallise below 600 K.", "at_300_k_w_per_m_k": 0.174, "along_x_y_and_z_at_300_k_w_per_m_k": [0.166, 0.178, 0.179], "by_temperature_w_per_m_k": {"100 K": 0.159, "150 K": 0.168, "200 K": 0.172, "250 K": 0.173, "300 K": 0.174, "400 K": 0.175, "500 K": 0.176, "600 K": 0.176}}, "dielectric_response": {"method": "Perturbation theory in r²SCAN+rVV10 by our DFT code, on one shifted k-point, with the ions' part from the harmonic modes at Γ. One soft mode can dominate that part in a cell.", "known_error": "These weren't checked against measurements, and defect levels in a quenched cell's gap can inflate them. In 99 chalcogenide cells the electronic constant was a median 6% above that of a method in VASP, and the static one 9%. In this cell, the program warned that the k-points may be too few for this response.", "electronic_dielectric_constant": 14.7, "static_dielectric_constant": 31.2, "mean_born_charges_e": {"Ge": 2.19, "Sb": 2.09, "Se": -2.21, "Te": -1.9}}, "run_times": ["r²SCAN+rVV10 relaxation, perturbation theory with a field and Allen–Feldman sums in our DFT code (100 atoms): 1,143 s on 16 vCPUs (AMD EPYC)."]}